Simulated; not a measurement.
{"formula": "Al2Te2Se", "space_group": "Imm2", "property": "Bader charges", "method": {"name": "r²SCAN+rVV10, with Bader's analysis of the density", "program": "our DFT code", "known_error": "In our tests on over 100 crystals, our DFT code's and VASP's mean charges of an element differed by 0.01 e in the median, and by about 0.3 e at most, in perchlorates, where our DFT code's match a calculation with all the electrons."}, "notes": ["A Bader charge is not an oxidation state: in a salt it's usually smaller, and in an alloy it also counts how the atoms share the space.", "Our own script averages the atoms' charges, and gives any maximum of the density on a bond between two like atoms of a non-metal or metalloid to those atoms.", "The values leave out spin–orbit coupling.", "The remaining notes are on the crystal's structure and ground state.", "The gap in r²SCAN+rVV10 is typically 20 to 30% too narrow, by our tests."], "structure": {"cell": {"a": 4.132, "b": 12.202, "c": 5.91}, "sites": [["Al", "4d", 0, 0.1529, 0], ["Te", "4d", 0, 0.3427, 0.2169], ["Se", "2a", 0, 0, 0.2362]], "relaxed_in": "r²SCAN+rVV10", "starting_structure": "a calculated one, made by putting other elements into a structure from the Materials Project or the Crystallography Open Database and relaxing it with the learned potential PET-OMat"}, "values": {"mean_charges_e": {"Al": 2.06, "Te": -1.34, "Se": -1.43}, "mean_basin_volumes_Å3": {"Al": 7.8, "Te": 46.1, "Se": 41.0}}, "ground_state": {"method": "r²SCAN+rVV10", "program": "our DFT code", "energy_above_hull_meV_per_atom": 22, "magnetic_order": "none"}, "run_times": {"this_property": ["Our DFT code, r²SCAN+rVV10 single point with Bader charges (5 atoms, 243 k-points): 15 s on 4 vCPUs (AMD EPYC)."]}}